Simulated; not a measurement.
{"formula": "Li3Np2TiS6", "space_group": "C2/m", "property": "Bader charges", "method": {"name": "r²SCAN, with Bader's analysis of the density", "program": "our DFT code", "known_error": "In our tests on over 100 crystals, our DFT code's and VASP's mean charges of an element differed by 0.01 e in the median, and by about 0.3 e at most, in perchlorates, where our DFT code's match a calculation with all the electrons."}, "notes": ["A Bader charge is not an oxidation state: in a salt it's usually smaller, and in an alloy it also counts how the atoms share the space.", "Our own script averages the atoms' charges, and gives any maximum of the density on a bond between two like atoms of a non-metal or metalloid to those atoms.", "The values leave out spin–orbit coupling.", "The remaining notes are on the crystal's structure and ground state.", "A partly filled 5f shell has several states in r²SCAN, and a calculation can end in one that is up to 0.1 eV per atom above the lowest, with another gap and another ranking of the magnetic orders.", "The ground state's moments on neptunium are the spins alone, without the orbital moments that spin–orbit coupling brings. The real moments on neptunium, and their order, may be quite different, or they may vanish.", "r²SCAN puts the filled 5f levels of neptunium too high and the empty ones too low, so the real gap may be much wider than r²SCAN's.", "The ground state's two gaps alone don't show whether spin–orbit coupling has inverted the bands.", "With spin–orbit coupling a gap in r²SCAN is usually too narrow, unless the bands are inverted, so it needn't be nearer the real one than the gap without.", "r²SCAN can choose the wrong magnetic order, or give one to a crystal that really has none."], "caution": "The crystal's structure or ground state is in some doubt; see the notes after the results.", "values": {"mean_charges_e": {"Li": 0.91, "Np": 1.86, "Ti": 1.69, "S": -1.36}, "mean_basin_volumes_Å3": {"Li": 3.9, "Np": 20.1, "Ti": 10.5, "S": 29.6}}, "structure": {"cell": {"a": 6.738, "b": 11.557, "c": 6.52, "beta": 109.13}, "sites": [["Li", "2a", 0, 0, 0], ["Li", "4g", 0, 0.3482, 0], ["Np", "4h", 0, 0.1719, 0.5], ["Ti", "2d", 0, 0.5, 0.5], ["S", "4i", 0.2727, 0, 0.7384], ["S", "8j", 0.2399, 0.3462, 0.7517]], "relaxed_in": "r²SCAN", "starting_structure": "a calculated one from the Alexandria database"}, "ground_state": {"method": "r²SCAN", "program": "our DFT code", "energy_above_hull_meV_per_atom": 51, "magnetic_order": "antiferromagnetic", "kind_of_order_is_decided_in_this_method": false}, "notes_on_the_results": {"notes": ["The remaining notes are on the crystal's structure and ground state.", "The magnetic order is undecided, since the lowest states are too close to rank with confidence.", "The gap depends on the order: in r²SCAN and on the same k-points, another state, with a net moment of 9.0 μB per formula unit, has a gap that is 0.12 eV narrower."]}, "run_times": {"this_property": ["Our DFT code, r²SCAN single point with Bader charges (24 atoms, 96 k-points, spin-polarised): 63 s on 16 vCPUs (Intel Xeon)."]}}